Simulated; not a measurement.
{"formula": "AgSbS2", "space_group": "C2/c", "property": "surface energy and band edges", "of": {"face": "(1 0 2)", "termination": "S, with S at 0.12 Å and Ag2Sb2 at 0.35 Å beneath it as cut"}, "method": {"name": "r²SCAN on a slab, with HSE06 for the band edges that are marked so", "program": "dft", "known_error": "In our tests on ten faces, ionisation energies were on average 0.4 eV off in HSE06 and 0.8 in r²SCAN, and up to 1.1 and 1.7 too low (MgO), and seven faces' affinities 0.3 and 0.4 eV off on average, and up to 0.9 and 1.2; the surface energy is untested."}, "notes": ["The cut breaks 2.8 Ag–S (2.55 Å) and 2.8 Sb–S (2.53 Å) bonds per nm², besides 2.8 Ag–S (3.07 Å) and 2.8 Sb–S (3.31 Å) contacts, for the two new faces together.", "The slab is bare and stoichiometric. A learned potential (PET-OMat) chose its cut and starting positions, from which r²SCAN relaxed it, with its middle held. A reconstruction may have been missed.", "The values leave out spin–orbit coupling.", "The remaining notes are on the crystal's structure and ground state.", "r²SCAN puts Cu's and Ag's filled d levels too high, so such a compound's gap is typically 0.6 to 1.1 eV too narrow, and can close."], "caution": "The crystal's structure or ground state is in some doubt; see the notes after the results.", "structure": {"cell": {"a": 12.796, "b": 4.627, "c": 13.274, "beta": 98.65}, "sites": [["Ag", "4a", 0, 0, 0], ["Ag", "4e", 0, 0.4918, 0.25], ["Sb", "8f", 0.2451, 0.0244, 0.8722], ["S", "8f", 0.1087, 0.3075, 0.4142], ["S", "8f", 0.1439, 0.1522, 0.699]], "relaxed_in": "r²SCAN", "starting_structure": "a measured one from the Crystallography Open Database", "slab": {"atoms": 96, "thickness_A": 16.5, "surface_cell": {"a": 4.63, "b": 30.55, "gamma": 90.0}}}, "values": {"surface_energy_J_per_m2": 0.26, "ionisation_energy_eV": 5.69, "electron_affinity_eV": 4.09, "ionisation_energy_hse06_eV": 6.05, "electron_affinity_hse06_eV": 3.93, "gap_at_face_eV": 1.6, "tensile_surface_stress_averaged_over_directions_N_per_m": 0.1, "outer_atoms_move_out_from_slab_middle_A": {"S": -0.29}}, "ground_state": {"method": "r²SCAN", "program": "dft", "energy_above_hull_meV_per_atom": 0, "magnetic_order": "none"}, "notes_on_the_results": {"notes": ["The remaining notes are on the crystal's structure and ground state.", "Learned potentials relaxed some other structures of this formula and put them higher, and DFT didn't calculate them, so one may still be lower."]}, "run_times": {"this_property": ["The learned potential PET-OMat, first guess at the structure, which DFT may not use (16 atoms): 10 s on 4 vCPUs (AMD EPYC).", "The learned potential PET-OMat, screening and relaxations of candidate slabs, 3 runs (at most 128 atoms): from 2.3 min (1 face) to 8.7 min (17 faces) on 16 vCPUs, summing to 14 min.", "r²SCAN relaxation in a fixed cell, 6 runs (cell with vacuum): from 47 s (64 atoms, 4 k-points, 6 steps) to 2.5 min (160 atoms, 2 k-points, 7 steps) on 16 vCPUs (AMD EPYC), summing to 8.5 min.", "r²SCAN single point, 10 runs: from 12 s (32 atoms, 36 k-points) to 3.0 min (160 atoms, 6 k-points, cell with vacuum) on 16 vCPUs (AMD EPYC), summing to 8.3 min.", "r²SCAN single point, 2 runs (16 atoms): 17 s (45 k-points) and 19 s (54 k-points) on 4 vCPUs (AMD EPYC).", "r²SCAN single point with band energies, 3 runs (cell with vacuum): from 2.0 min (96 atoms, 5 k-points, bands at 13 k-points) to 5.7 min (160 atoms, 6 k-points, bands at 10 k-points) on 16 vCPUs (AMD EPYC), summing to 10 min.", "r²SCAN single point with band energies, 2 runs (16 atoms, bands at 1 k-point): 9 s (24 k-points) and 10 s (30 k-points) on 4 vCPUs (AMD EPYC).", "HSE06 single point with band energies (16 atoms, 30 k-points, bands at 4 k-points): 40 s on 16 vCPUs (AMD EPYC).", "HSE06 single point, 3 runs (cell with vacuum): from 1.8 min (64 atoms, 2 k-points) to 5.0 min (96 atoms, 2 k-points) on 16 vCPUs (AMD EPYC), summing to 9.8 min.", "Together these used 14 vCPU-hours.", "These runs were for 3 cuts of its faces together."]}}